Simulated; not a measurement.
{"formula": "Lu2WO6", "space_group": "P2/c", "property": "point defect", "of": {"defect": "interstitial Lu"}, "method": {"name": "HSE06 supercell at one k-point, with the atoms held where r²SCAN left them after a search in PBEsol, and corrected for its size", "program": "VASP 6.6.1, with our DFT code for the band gap and the permittivities, and pydefect 0.10.1 for the correction"}, "notes": ["Charges from +3 to +1 were calculated, in a supercell of 72 atoms whose images lie 9.2 Å apart. There, at one mean-value k-point, away from Γ, VASP relaxed seven defect structures with PBEsol, and then, with r²SCAN, the best at each charge that the defect held. A relaxation stops, often at its first step in the second functional, once it is predicted to gain under 4 meV more in the first or 8 meV in the second, and that gain is counted. One that runs out of steps may have up to 50 meV left. The size correction (after Kumagai and Oba) uses a static permittivity of 16 to 29 by axis.", "Each charge's spin was chosen at a k-point that splits degenerate levels, and in PBEsol unless another came close there, so a higher one may be the true one. Only its likeliest places were calculated, so a lower one may have been missed. Only the nearest neighbours are listed, so longer bonds may be left out.", "In such a compound of W, HSE06's gap may be too wide as well as too narrow, and the levels' depths err with it.", "The remaining notes are on the crystal's structure and ground state.", "In a wide-gap oxide of Ti, V, Nb, Ta, Mo or W, the gap in r²SCAN is typically 0 to 15% below the measured edge of absorption, by our tests.", "With spin–orbit coupling a gap in r²SCAN is usually too narrow, so it needn't be nearer the real one than the gap without."], "caution": "Some of these results are doubtful; see the notes after them.", "values": {"host_band_gap_eV": 4.71, "stable_charges": [3, 2, 1, 0], "further_charges_may_be_stable": true, "transition_levels": [{"charges": "+3/+2", "above_valence_band_eV": 3.34, "below_conduction_band_eV": 1.38}, {"charges": "+2/+1", "above_valence_band_eV": 4.31, "below_conduction_band_eV": 0.4}, {"charges": "+1/0", "above_valence_band_eV": null, "below_conduction_band_eV": null}]}, "structure": {"cell": {"a": 7.536, "b": 5.258, "c": 11.195, "beta": 104.74}, "sites": [["Lu", "2e", 0, 0.1833, 0.25], ["Lu", "2f", 0.5, 0.2395, 0.25], ["Lu", "4g", 0.2963, 0.3167, 0.9213], ["W", "4g", 0.2213, 0.2438, 0.6132], ["O", "4g", 0.012, 0.142, 0.8863], ["O", "4g", 0.1326, 0.3466, 0.4499], ["O", "4g", 0.2105, 0.4827, 0.2291], ["O", "4g", 0.2894, 0.036, 0.7744], ["O", "4g", 0.3476, 0.0332, 0.0696], ["O", "4g", 0.4396, 0.4588, 0.604]], "relaxed_in": "r²SCAN", "starting_structure": "a measured one from the Crystallography Open Database"}, "ground_state": {"method": "r²SCAN", "program": "our DFT code", "energy_above_hull_meV_per_atom": 0, "magnetic_order": "none"}, "notes_on_the_results": {"notes": ["VASP then ran HSE06 on three of the defect's structures and on the perfect cell, with the atoms held. Those are the states that were stable in r²SCAN or might become so, and the hybrid hasn't tested any other charge. The valence-band top is the perfect cell's highest level, moved by r²SCAN's step from its k-point to the true top, and the gap of 4.7 eV is HSE06's by our DFT code. These values leave out spin–orbit coupling, which narrows the ground state's gap by 0.16 eV.", "As the Fermi level rises through the gap, the defect's charge goes from +3 to +2, then +1, then 0. (+3/+2) lies 3.34 eV above the valence-band top and 1.38 eV below the conduction-band bottom. (+2/+1) lies 4.31 eV above the valence-band top and 0.40 eV below the conduction-band bottom. (+1/0) isn't settled: at a charge of 0, its electron might trap itself in so polar a crystal, and no distortion that would trap it was calculated. It isn't known whether the defect can turn negative.", "Counting from the valence-band top, the study from r²SCAN's energies, in the same gap, has (+3/+2) at 3.42 eV; (+2/+1) at 4.10 eV; (+1/0) not settled.", "At a charge of +3, it has 6 O at 2.07 to 2.29 Å. At a charge of +2, with one unpaired electron and 79% of the atoms' spin on one W, it has 6 O at 2.09 to 2.29 Å. At a charge of +1, it has 6 O at 2.11 to 2.31 Å.", "At a charge of +1, HSE06 leaves a force of 0.8 eV/Å, net of any in the perfect cell, on an atom, so that state might gain up to some tenths of an eV by relaxing.", "The remaining notes are on the crystal's structure and ground state.", "Learned potentials relaxed some other structures of this formula and put them higher, and DFT didn't calculate them, so one may still be lower.", "The ground state's band edges weren't searched for again with spin–orbit coupling, so its gap with that may be too wide."], "on_the_method": {"known_error": "This sort of defect wasn't checked systematically, but donors' levels deeper than 0.1 eV were 0.3 eV from measured ones on average, and anion vacancies' 0.5 eV."}}, "run_times": {"this_property": ["Our DFT code, r²SCAN single point (36 atoms, 24 k-points): 49 s on 4 vCPUs (Intel Xeon Platinum 8488C).", "Our DFT code, HSE06 single point with band energies (36 atoms, 12 k-points, bands at 3 k-points): 3.9 min on 16 vCPUs (AMD EPYC).", "Our DFT code, r²SCAN single point with band energies (36 atoms, 50 k-points, bands at 4 k-points): 32 s on 4 vCPUs (Intel Xeon 6975P-C).", "Our DFT code, r²SCAN DFPT Γ-point phonons, permittivity and Born charges with their ground state (36 atoms, 24 k-points, further k-points of its own for the field's response): 1.8 min on 16 vCPUs (AMD EPYC).", "pydefect, finite-size charge corrections, 13 runs: 2 to 3 s each on 4 vCPUs (AMD EPYC), summing to 35 s.", "Its runs, timed or not, include those on the perfect crystal, and the semilocal search for the defect's structures."]}}